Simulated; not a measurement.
{"material": "amorphous SiO₂/largely crystalline HfO₂ with an oxide layer of Ac, at 3.6×10¹⁴ cations/cm²", "family": "thinner and thicker dipole layers between amorphous silica and largely crystalline hafnia", "design": {"dopant": "Ac", "codopant": null, "share": 50, "cations": 4}, "added_cations_1e14_per_cm2": {"Ac": 3.63}, "method": "Learned potentials made this structure. NEP89 quenched the two films, and PET-MAD relaxed them, and then, with every mass set to 25 u, melted the middle of the stack at 5000 K, held it at 3200 K for 4.5 ps, cooled it to 1400 K in 9 ps and then to 100 K, and relaxed it. r²SCAN at 500 eV (PAW, Γ point, dipole correction) then relaxed it for up to 12 steps, towards 0.12 eV/Å. Atoms tagged 0 stayed where the potentials put them, and those tagged 2 moved as one body. The undoped stacks' and crystalline oxides' values were calculated beforehand in the DFT code, with the same PAW files. A threshold shift is the vacuum step of a blank, which is the same stack with a layer of HfO₂, less this stack's. The blank's layer has as many cations as this one. What HSE06 adds to the blank is taken from a blank with eight. No cell was tested for whether bonds still join the silica to the hafnia.", "check_against_measurements": "At this dose the method failed its check. With La, Al and Y, mean shifts from the blank were 0.165 V off, where predicting no shift gives 0.166, though the three came out in the measured order. From the stack with no layer, which wasn't the check's zero, they were 0.05 V off. The measured values were interpolated or scaled from other doses, and the other elements and quantities are unchecked at this one. No measured shift was compared for Ac.", "limits": "There is no silicon channel, gate metal or fixed charge, and the layer was put at the interface by hand. The potentials have no explicit long-range electrostatics. PET-MAD's energies favour large dipoles more than r²SCAN's do, so it probably exaggerates differences between layers. The slab's free faces can set its gap. The melt's height is fixed by an assumed volume for each oxide, which the added thickness mostly repeats.", "note": "This is one small glass. Its step scatters from glass to glass by 0.6 to 1.2 V, depending on the layer, so only the mean of many is a prediction. A state's shares are as the DFT code divides it among the atoms, and another division would give other shares.", "zero_of_the_shifts": "The blank only adds HfO₂ to HfO₂, which should shift nothing, yet its vacuum step lies 0.21 ± 0.05 V from that of the stack with no layer, for an unknown cause. So the zero of these shifts is unsure by about that much, and those from the blank were mostly more negative than the measured ones.", "threshold_shift_of_all_cells_V": {"mean": -0.321, "standard_error": 0.074, "cells": 128, "mean_from_the_stack_with_no_layer": -0.108}, "r2SCAN": {"vacuum_step_hafnia_less_silica_eV": -1.773, "slab_gap_eV": 3.858, "highest_filled_state_shares": {"Si": 0.02, "O": 0.92, "Hf": 0.0, "Ac": 0.06}, "lowest_empty_state_shares": {"Si": 0.0, "O": 0.38, "Hf": 0.62, "Ac": 0.0}, "threshold_shift_V": 0.612, "largest_force_left_eV_per_angstrom": 0.086, "dopants": {"Ac": {"effective_coordination_number": 5.54, "oxygen_bond_angstrom": 2.529, "share_of_its_oxygens_on_Si": 0.71, "share_of_its_oxygens_on_Hf": 0.48}}, "Si_O_Si_bridges": 38, "oxygens_on_one_Si": 20, "O_O_bonds": 0}, "structure_from_the_learned_potentials": {"cell_angstrom": [10.5, 10.5, 28.0], "elements": "Si Si O O Si O O Si O Si Si Si O O O O Si Si O O O O Si O O O O O Si O Si O O O O O Si O Si O Si O O O O O O O O O Si O Si Si Si Si O Si O O O O O Si Si O O O O O O Si O Hf O Hf O O O O O O O O O Hf O Hf Hf O O O O O O Hf Hf O Hf Hf O O O O O O Hf Hf O Hf Hf Hf O O Hf O Hf O O Hf O Hf O O Hf Hf O Hf O O O O O O Hf O O O O Hf O Hf O O O O O Ac O Ac Ac Ac O O", "tags": "0110000100011010001011010101101001010110101110000001011100011110110101012221211111212112122112121111211222211121222122222222121122211122112211111111111111", "positions_angstrom": [[4.136, 7.156, 6.205], [6.224, 2.705, 11.601], [5.674, 3.908, 12.571], [8.192, 3.64, 8.523], [0.783, 10.255, 5.857], [3.46, 0.611, 8.889], [5.888, 6.121, 8.424], [5.52, 7.732, 11.681], [10.328, 5.417, 7.802], [1.398, 2.364, 6.35], [1.23, 7.497, 5.776], [4.479, 5.025, 12.464], [7.728, 3.045, 11.12], [1.045, 3.868, 5.926], [2.635, 2.835, 9.969], [9.166, 0.664, 8.722], [3.33, 0.616, 7.282], [4.938, 7.411, 8.82], [7.031, 7.476, 11.326], [4.761, 0.127, 6.742], [3.23, 4.887, 13.435], [7.254, 10.418, 16.131], [5.347, 4.935, 7.401], [2.84, 0.879, 11.691], [4.253, 4.158, 8.311], [5.007, 6.558, 12.757], [7.31, 9.97, 6.958], [9.484, 7.686, 8.968], [6.072, 10.381, 13.184], [4.71, 5.647, 6.086], [8.741, 3.796, 10.051], [0.608, 2.029, 7.731], [0.932, 1.259, 5.222], [1.021, 0.689, 9.914], [3.703, 7.352, 7.764], [1.072, 6.386, 9.905], [5.804, 9.42, 7.026], [5.254, 2.689, 10.292], [7.0, 6.828, 16.588], [8.168, 1.87, 6.576], [10.436, 1.568, 9.109], [9.794, 10.191, 6.453], [6.257, 1.274, 12.324], [0.68, 2.15, 12.768], [3.873, 4.851, 10.914], [0.265, 6.257, 5.333], [1.03, 7.616, 7.405], [5.348, 8.243, 5.958], [2.071, 10.156, 6.875], [5.714, 8.797, 8.53], [7.937, 3.423, 6.95], [10.095, 2.847, 10.055], [8.584, 0.428, 7.2], [2.552, 1.178, 10.125], [4.046, 3.65, 9.81], [1.156, 8.466, 13.487], [6.418, 3.913, 6.773], [10.377, 4.962, 6.24], [2.784, 7.264, 5.348], [4.544, 7.497, 10.386], [0.989, 7.155, 12.548], [9.201, 5.17, 10.719], [5.649, 7.685, 16.586], [0.256, 6.779, 8.57], [1.676, 0.867, 12.903], [5.307, 9.198, 12.351], [2.973, 2.084, 6.652], [7.602, 9.872, 13.511], [0.846, 8.879, 5.006], [10.257, 8.205, 14.395], [8.918, 4.305, 5.995], [7.271, 1.394, 16.656], [3.517, 0.284, 22.93], [10.136, 7.282, 21.467], [6.003, 2.033, 21.167], [8.84, 5.598, 18.858], [6.0, 5.532, 21.174], [3.867, 9.443, 16.856], [9.704, 0.465, 19.14], [6.646, 1.758, 18.122], [9.64, 4.981, 13.727], [2.044, 6.161, 17.857], [0.751, 9.031, 21.174], [8.145, 7.4, 15.53], [0.749, 5.533, 21.18], [9.986, 6.259, 15.11], [8.843, 1.837, 17.075], [2.224, 2.033, 22.559], [8.7, 9.425, 15.156], [8.765, 3.781, 22.935], [8.726, 2.038, 20.971], [4.336, 5.017, 17.043], [9.738, 9.365, 17.068], [3.479, 2.04, 20.975], [6.955, 9.499, 18.623], [10.136, 3.782, 21.464], [3.439, 1.944, 18.761], [7.697, 7.061, 18.068], [1.01, 4.455, 17.237], [8.404, 2.36, 19.017], [6.001, 9.032, 21.171], [1.297, 5.532, 15.469], [9.927, 3.78, 19.194], [3.477, 9.03, 20.978], [3.514, 3.782, 22.933], [8.723, 5.531, 20.978], [2.222, 5.531, 22.563], [5.071, 8.978, 18.376], [6.823, 5.266, 16.271], [8.795, 8.986, 18.817], [2.222, 9.031, 22.562], [0.166, 0.787, 17.054], [8.765, 0.285, 22.925], [8.764, 7.282, 22.937], [7.472, 9.031, 22.559], [9.86, 7.291, 19.384], [10.14, 0.283, 21.458], [6.324, 3.781, 22.984], [3.474, 5.531, 20.977], [7.473, 2.033, 22.555], [3.514, 7.281, 22.932], [4.889, 0.283, 21.46], [6.326, 0.284, 22.984], [1.074, 3.781, 22.99], [3.538, 5.438, 18.852], [7.471, 5.531, 22.562], [2.064, 0.89, 17.614], [3.711, 0.547, 15.752], [1.076, 0.283, 22.985], [1.074, 7.284, 22.994], [6.323, 7.283, 22.987], [4.337, 2.132, 16.903], [4.52, 0.27, 19.3], [2.24, 3.653, 18.64], [4.886, 3.782, 21.459], [8.726, 9.028, 20.976], [4.754, 3.659, 19.23], [9.702, 5.409, 16.997], [0.752, 2.034, 21.171], [4.886, 7.28, 21.461], [4.638, 7.199, 19.263], [5.855, 3.739, 17.269], [7.396, 4.128, 18.679], [10.01, 0.46, 15.119], [6.834, 2.615, 15.707], [5.149, 0.233, 14.456], [2.354, 0.914, 14.369], [9.259, 7.671, 11.14], [0.517, 2.765, 16.248], [9.405, 2.672, 14.314], [3.564, 6.709, 15.377], [1.166, 4.844, 11.69], [2.424, 8.496, 14.432], [0.913, 9.891, 12.706]]}, "structure_after_r2SCAN": {"cell_angstrom": [10.5, 10.5, 28.0], "elements": "Si Si O O Si O O Si O Si Si Si O O O O Si Si O O O O Si O O O O O Si O Si O O O O O Si O Si O Si O O O O O O O O O Si O Si Si Si Si O Si O O O O O Si Si O O O O O O Si O Hf O Hf O O O O O O O O O Hf O Hf Hf O O O O O O Hf Hf O Hf Hf O O O O O O Hf Hf O Hf Hf Hf O O Hf O Hf O O Hf O Hf O O Hf Hf O Hf O O O O O O Hf O O O O Hf O Hf O O O O O Ac O Ac Ac Ac O O", "tags": "0110000100011010001011010101101001010110101110000001011100011110110101012221211111212112122112121111211222211121222122222222121122211122112211111111111111", "positions_angstrom": [[4.136, 7.156, 6.205], [6.237, 2.56, 11.52], [5.747, 3.773, 12.504], [8.192, 3.64, 8.523], [0.783, 10.255, 5.857], [3.46, 0.611, 8.889], [5.888, 6.121, 8.424], [5.498, 7.595, 11.63], [10.328, 5.417, 7.802], [1.398, 2.364, 6.35], [1.23, 7.497, 5.776], [4.54, 4.868, 12.435], [7.757, 2.877, 11.07], [1.045, 3.868, 5.926], [2.639, 2.803, 9.962], [9.166, 0.664, 8.722], [3.33, 0.616, 7.282], [4.938, 7.411, 8.82], [7.002, 7.355, 11.253], [4.761, 0.127, 6.742], [3.313, 4.654, 13.41], [7.156, 10.023, 15.984], [5.347, 4.935, 7.401], [2.855, 0.816, 11.658], [4.253, 4.158, 8.311], [5.028, 6.419, 12.729], [7.31, 9.97, 6.958], [9.487, 7.679, 8.984], [5.996, 10.226, 13.075], [4.71, 5.647, 6.086], [8.746, 3.726, 10.049], [0.608, 2.029, 7.731], [0.932, 1.259, 5.222], [1.027, 0.645, 9.883], [3.703, 7.352, 7.764], [1.028, 6.377, 9.935], [5.804, 9.42, 7.026], [5.276, 2.59, 10.206], [6.994, 6.459, 16.328], [8.168, 1.87, 6.576], [10.449, 1.541, 9.101], [9.794, 10.191, 6.453], [6.206, 1.129, 12.239], [0.584, 1.978, 12.623], [3.944, 4.767, 10.891], [0.265, 6.257, 5.333], [1.03, 7.616, 7.405], [5.348, 8.243, 5.958], [2.071, 10.156, 6.875], [5.714, 8.797, 8.53], [7.937, 3.423, 6.95], [10.126, 2.825, 10.031], [8.584, 0.428, 7.2], [2.547, 1.145, 10.113], [4.072, 3.582, 9.782], [1.235, 8.398, 13.514], [6.418, 3.913, 6.773], [10.377, 4.962, 6.24], [2.784, 7.264, 5.348], [4.491, 7.414, 10.36], [1.451, 6.976, 12.782], [9.174, 5.083, 10.747], [5.669, 7.347, 16.368], [0.256, 6.779, 8.57], [1.631, 0.757, 12.803], [5.214, 9.063, 12.247], [2.973, 2.084, 6.652], [7.525, 9.685, 13.347], [0.846, 8.879, 5.006], [10.214, 8.004, 14.15], [8.918, 4.305, 5.995], [7.164, 1.012, 16.478], [3.455, -0.117, 22.715], [10.075, 6.881, 21.252], [5.941, 1.632, 20.952], [8.786, 5.216, 18.619], [5.939, 5.131, 20.959], [3.874, 9.015, 16.735], [9.686, 0.071, 18.949], [6.55, 1.408, 17.935], [9.786, 4.794, 13.599], [1.828, 5.759, 17.976], [0.69, 8.629, 20.959], [8.14, 7.049, 15.278], [0.688, 5.132, 20.965], [10.09, 6.054, 14.978], [8.75, 1.419, 16.903], [2.162, 1.632, 22.344], [8.61, 9.129, 14.955], [8.704, 3.38, 22.72], [8.664, 1.637, 20.756], [4.23, 4.719, 16.827], [9.691, 9.003, 16.822], [3.417, 1.638, 20.76], [6.97, 9.134, 18.46], [10.075, 3.381, 21.249], [3.407, 1.54, 18.519], [7.69, 6.687, 17.808], [0.972, 4.098, 17.081], [8.321, 1.992, 18.804], [5.94, 8.63, 20.956], [1.36, 5.305, 15.444], [9.866, 3.399, 18.978], [3.416, 8.629, 20.763], [3.453, 3.381, 22.718], [8.662, 5.13, 20.763], [2.161, 5.13, 22.348], [5.081, 8.588, 18.205], [6.745, 4.904, 16.023], [8.795, 8.611, 18.598], [2.161, 8.63, 22.347], [0.11, 0.433, 16.816], [8.704, -0.116, 22.71], [8.702, 6.881, 22.722], [7.41, 8.63, 22.344], [9.803, 6.895, 19.183], [10.078, -0.118, 21.243], [6.262, 3.38, 22.769], [3.412, 5.13, 20.762], [7.412, 1.632, 22.34], [3.452, 6.88, 22.717], [4.828, -0.118, 21.245], [6.265, -0.117, 22.77], [1.012, 3.38, 22.776], [3.466, 5.066, 18.663], [7.41, 5.13, 22.347], [2.033, 0.469, 17.352], [3.521, 0.094, 15.578], [1.015, -0.118, 22.77], [1.012, 6.883, 22.779], [6.262, 6.882, 22.772], [4.273, 1.733, 16.694], [4.497, -0.127, 19.118], [2.213, 3.215, 18.414], [4.824, 3.381, 21.244], [8.664, 8.627, 20.761], [4.706, 3.277, 19.012], [9.65, 5.048, 16.761], [0.69, 1.633, 20.956], [4.825, 6.879, 21.246], [4.614, 6.801, 19.066], [5.746, 3.393, 17.03], [7.336, 3.762, 18.429], [9.898, 0.175, 14.902], [6.78, 2.241, 15.512], [5.065, 0.004, 14.352], [2.278, 0.869, 14.262], [9.271, 7.527, 11.185], [0.408, 2.419, 16.117], [9.277, 2.451, 14.187], [3.561, 6.562, 15.18], [1.223, 4.71, 11.668], [2.313, 8.685, 14.672], [0.98, 9.725, 12.588]]}, "run_times": ["melt and quench of 2 cells with the learned potential PET-MAD, 64 runs (154 atoms): 1,925 to 4,629 s each on 4 vCPUs (AMD EPYC, Intel Xeon).", "r²SCAN relaxation, 128 runs (154 atoms): 229 to 1,231 s each on 16 vCPUs (AMD EPYC, Intel Xeon).", "HSE06 single point, 4 runs (154 atoms): 626 to 1,275 s each on 16 vCPUs (AMD EPYC)."]}